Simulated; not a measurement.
{"formula": "Mg4AlB10", "space_group": "P6/mmm", "property": "relaxed structure and formation energy", "method": {"name": "r²SCAN", "program": "dft", "known_error": "On alloys and other crystals with few anions or none in our tests, it missed measured formation enthalpies by 0.05 eV per atom and volumes by 1.5% on average. Its competing phases and elements may have used one too. Put on one zero, their energies agreed within 0.13 meV per atom in nine of ten, but about one magnetic run in fifty ended in another state."}, "notes": ["A learned potential took the relaxation's first steps, and DFT finished it. No distortion of lower symmetry was looked for, except any that an order of spins or orbitals brings, so the crystal may be unstable against one.", "The hull is built from a list of measured and predicted phases of these elements, in the same method. Most of those were relaxed by a learned potential and then loosely by DFT, which in a few left the potential's cell as it was.", "The states at the Fermi level are averaged over about 0.1 eV.", "A label such as Mg1 counts that element's sites, in the structure's order.", "The formation energy is relative to hcp Mg, fcc Al and α-rhombohedral B.", "Our list of phases has no other structure of this formula, so none was compared.", "The relaxed crystal is itself among the listed phases, one from the Materials Project."], "structure": {"cell": {"a": 3.052, "c": 17.272}, "sites": [["Mg", "2e", 0, 0, 0.1965], ["Mg", "2e", 0, 0, 0.3985], ["Al", "1a", 0, 0, 0], ["B", "2d", "1/3", "2/3", 0.5], ["B", "4h", "1/3", "2/3", 0.091], ["B", "4h", "1/3", "2/3", 0.2964]], "relaxed_in": "r²SCAN", "before_relaxation": {"source": "a calculated one from the Materials Project", "space_group": "P6/mmm", "cell": {"a": 3.051, "c": 17.264}, "sites": [["Mg", "2e", 0, 0, 0.1955], ["Mg", "2e", 0, 0, 0.3983], ["Al", "1a", 0, 0, 0], ["B", "2d", "1/3", "2/3", 0.5], ["B", "4h", "1/3", "2/3", 0.0907], ["B", "4h", "1/3", "2/3", 0.296]]}}, "values": {"formation_energy_eV_per_atom": -0.182, "energy_above_hull_meV_per_atom": 0, "cohesive_energy_eV_per_atom": 5.01, "band_gap_eV": 0.0, "states_at_fermi_level_per_eV_per_atom": 0.18, "unenhanced_sommerfeld_coefficient_mJ_per_K2_per_mol_of_atoms": 0.43, "density_g_per_cm3": 2.77, "volume_Å3_per_atom": 9.29, "magnetic_order": "none", "dimensions_of_bonding": 3, "is_polar": false, "nearest_neighbours_Å": {"B–B": 1.76, "Al–B": 2.36, "Mg–B": 2.47}, "neighbours": {"Mg1": "12 B (6 at 2.47 and 6 at 2.54 Å) and 6 Mg at 3.05 Å", "Mg2": "12 B at 2.49 Å and 6 Mg at 3.05 Å", "Al": "12 B at 2.36 Å", "B1": "3 B at 1.76 Å and 6 Mg at 2.49 Å", "B2": "3 B at 1.76 Å, 3 Al at 2.36 Å and 3 Mg at 2.54 Å", "B3": "3 B at 1.76 Å and 6 Mg (3 at 2.47 and 3 at 2.49 Å)"}, "shortest_distances_of_other_pairs_Å": {"Al–Al": 3.05, "Mg–Al": 3.39}, "lowest_mixture_of_other_formulas": [{"formula": "MgB2", "space_group": "P6/mmm", "share_of_atoms": 0.6, "formation_energy_eV_per_atom": -0.182, "structure_is_from": "the Materials Project"}, {"formula": "MgAlB4", "space_group": "P6/mmm", "share_of_atoms": 0.4, "formation_energy_eV_per_atom": -0.182, "structure_is_from": "the Materials Project"}], "energy_above_that_mixture_meV_per_atom": 0}, "notes_on_the_results": {"notes": ["No moments survive from a start with parallel spins."]}, "run_times": {"relaxation_and_ground_state": ["The learned potential PET-MAD, first guess at the structure, which DFT may not use (15 atoms): 15 s on 4 vCPUs (AMD EPYC).", "r²SCAN single point, 4 runs (15 atoms): from 8 s (288 k-points, light settings) to 16 s (768 k-points) on 4 vCPUs (AMD EPYC), summing to 43 s.", "r²SCAN relaxation, 2 runs (15 atoms): 5 s (432 k-points, 6 steps) and 9 s (768 k-points, 5 steps) on 16 vCPUs (AMD EPYC).", "r²SCAN single point with band energies (15 atoms, 507 k-points, bands at 153 k-points): 9 s on 16 vCPUs (AMD EPYC).", "Together these used 10 vCPU-minutes."]}}